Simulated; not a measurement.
{"material": "amorphous Ta₀.₇Zn₀.₃O₁.₄₉N₀.₃₇ on GaN", "family": "amorphous insulators on GaN and silicon carbide", "design": {"channel": "GaN", "host": "Ta", "guest": "Zn", "share": 0.3, "nitrogen": 0.2}, "what": "one periodic stack of amorphous Ta₀.₇Zn₀.₃O₁.₄₉N₀.₃₇ and GaN(0001), with two interfaces", "formula": "Ga120Ta28Zn12H18N136O67", "method": "Quenched from the melt with the learned potential PET-MAD, and partly relaxed in r²SCAN with the channel's inner planes held. The barriers use this stack's line-up, HSE06 edges for the channel, and dielectric-dependent PBE0 edges for the vibrating glass. The channel is two mirrored halves, whose backs are capped with hydrogen and face each other across a gap.", "check_against_measurements": {"summary": "Barriers for holes were compared with 18 photoemission values from three groups, mostly of simple oxides on GaN. A change of insulator within one group's values was 0.63 eV off, against 1.03 eV for predicting no change, but among the metal oxides alone it was hardly better than predicting no change. Barriers for electrons failed the same check (1.6 eV off, no better than no change), and oxynitrides, the interface's own dipole and the other properties are unchecked.", "properties": {"barrier for holes": {"bar": "missed, with an error in a change of 0.63 eV, where 0.5 was allowed and predicting no change gives 1.03", "least_change_taken_as_resolved": "0.65 eV"}}, "failed": {"barrier for electrons": "an error in a change of 1.63 eV, against a bar of 0.50 and 1.60 for predicting no change"}}, "known_limit": "Against 12 measured cases on GaN and SiC, ten of this method's conduction edges were within about 0.8 eV, as often high as low. MgO's was about 3 eV too low, and that of an oxide of Al and Ti 1.5 eV too high. So a change in the barrier for electrons between insulators was no better than predicting none.", "caveats": ["By our own rule, a cell is partly crystallised if its cations' strongest Bragg peak is over half a perfect crystal's. Glassy ones have 0.15 to 0.4 of it, and some lie between.", "The hybrid's gaps of these glasses can miss those of real films by about 2 eV either way. Silica's is 9.9 eV against a measured 8.9 (Afanas'ev and Stesmans, 2000), and MgO's barriers on GaN are 2.3 eV for holes and 0.1 for electrons, against a measured 1.2 and 2.8 (Supardan and colleagues, 2019)."], "against_photoemission": "This very pair wasn't compared. In the check's Ta₂O₅ on GaN, the insulator's conduction edge over the channel's valence edge is 0.78 eV above one group's measured value, and the barrier for holes is 0.44 eV above one group's measured value. Nitrogen moves the valence edge, and this design may miss by another amount.", "quench_ps": 13.8, "partly_crystallised": false, "strongest_bragg_peak_of_the_cations": 0.266, "barriers_ev": {"electrons": 1.287, "holes": -0.113}, "r2scan_gap_at_one_k_point_ev": 1.937, "largest_force_left_ev_angstrom": 0.079, "structure_from_learned_potential": {"lattice_angstrom": [[9.567, 5.524, 0.0], [-9.567, 5.524, 0.0], [0.0, 0.0, 46.593]], "sites_fractional": [["Ga", 0.0029, 0.4992, 0.6019], ["Ga", 0.1654, 0.8334, 0.5945], ["Ga", 0.9985, 0.0022, 0.6016], ["Ga", 0.1684, 0.3337, 0.6042], ["Ga", 0.3314, 0.662, 0.6019], ["Ga", 0.3358, 0.1721, 0.6027], ["Ga", 0.4995, 0.4981, 0.6006], ["Ga", 0.6634, 0.8332, 0.6006], ["Ga", 0.4906, 0.9974, 0.6038], ["Ga", 0.6715, 0.333, 0.605], ["Ga", 0.8295, 0.6645, 0.6025], ["Ga", 0.8348, 0.1644, 0.6009], ["N", 0.1677, 0.6677, 0.5879], ["N", 0.3305, 0.0036, 0.588], ["N", 0.1679, 0.1681, 0.5893], ["N", 0.3321, 0.4978, 0.5879], ["N", 0.4949, 0.8334, 0.589], ["N", 0.505, 0.3317, 0.5885], ["N", 0.6649, 0.6673, 0.5881], ["N", 0.8308, 0.9971, 0.5869], ["N", 0.6623, 0.1617, 0.5901], ["N", 0.8364, 0.5006, 0.5888], ["N", 0.9973, 0.8327, 0.5888], ["N", 0.0028, 0.3325, 0.5882], ["Ga", 0.1667, 0.6648, 0.5454], ["Ga", 0.3352, 0.0027, 0.5456], ["Ga", 0.1672, 0.1678, 0.5469], ["Ga", 0.3328, 0.499, 0.5463], ["Ga", 0.4993, 0.8336, 0.5467], ["Ga", 0.5015, 0.333, 0.5467], ["Ga", 0.6663, 0.6667, 0.5462], ["Ga", 0.8328, 0.9999, 0.5458], ["Ga", 0.666, 0.1665, 0.5473], ["Ga", 0.8333, 0.4994, 0.5469], ["Ga", 0.9975, 0.8331, 0.5458], ["Ga", 0.001, 0.333, 0.5465], ["N", 0.0, 0.5, 0.5327], ["N", 0.1667, 0.8333, 0.5327], ["N", 0.0, 0.0, 0.5327], ["N", 0.1667, 0.3333, 0.5327], ["N", 0.3333, 0.6667, 0.5327], ["N", 0.3333, 0.1667, 0.5327], ["N", 0.5, 0.5, 0.5327], ["N", 0.6667, 0.8333, 0.5327], ["N", 0.5, 0.0, 0.5327], ["N", 0.6667, 0.3333, 0.5327], ["N", 0.8333, 0.6667, 0.5327], ["N", 0.8333, 0.1667, 0.5327], ["Ga", 0.0, 0.5, 0.4907], ["Ga", 0.1667, 0.8333, 0.4907], ["Ga", 0.0, 0.0, 0.4907], ["Ga", 0.1667, 0.3333, 0.4907], ["Ga", 0.3333, 0.6667, 0.4907], ["Ga", 0.3333, 0.1667, 0.4907], ["Ga", 0.5, 0.5, 0.4907], ["Ga", 0.6667, 0.8333, 0.4907], ["Ga", 0.5, 0.0, 0.4907], ["Ga", 0.6667, 0.3333, 0.4907], ["Ga", 0.8333, 0.6667, 0.4907], ["Ga", 0.8333, 0.1667, 0.4907], ["N", 0.1667, 0.6667, 0.477], ["N", 0.3333, 1.0, 0.477], ["N", 0.1667, 0.1667, 0.477], ["N", 0.3333, 0.5, 0.477], ["N", 0.5, 0.8333, 0.477], ["N", 0.5, 0.3333, 0.477], ["N", 0.6667, 0.6667, 0.477], ["N", 0.8333, 1.0, 0.477], ["N", 0.6667, 0.1667, 0.477], ["N", 0.8333, 0.5, 0.477], ["N", 0.0, 0.8333, 0.477], ["N", 1.0, 0.3333, 0.477], ["Ga", 0.1667, 0.6667, 0.435], ["Ga", 0.3333, 1.0, 0.435], ["Ga", 0.1667, 0.1667, 0.435], ["Ga", 0.3333, 0.5, 0.435], ["Ga", 0.5, 0.8333, 0.435], ["Ga", 0.5, 0.3333, 0.435], ["Ga", 0.6667, 0.6667, 0.435], ["Ga", 0.8333, 1.0, 0.435], ["Ga", 0.6667, 0.1667, 0.435], ["Ga", 0.8333, 0.5, 0.435], ["Ga", 0.0, 0.8333, 0.435], ["Ga", 1.0, 0.3333, 0.435], ["N", 0.0, 0.5, 0.4212], ["N", 0.1667, 0.8333, 0.4212], ["N", 0.0, 0.0, 0.4212], ["N", 0.1667, 0.3333, 0.4212], ["N", 0.3333, 0.6667, 0.4212], ["N", 0.3333, 0.1667, 0.4212], ["N", 0.5, 0.5, 0.4212], ["N", 0.6667, 0.8333, 0.4212], ["N", 0.5, 0.0, 0.4212], ["N", 0.6667, 0.3333, 0.4212], ["N", 0.8333, 0.6667, 0.4212], ["N", 0.8333, 0.1667, 0.4212], ["Ga", 0.0, 0.5, 0.3792], ["Ga", 0.1667, 0.8333, 0.3792], ["Ga", 0.0, 0.0, 0.3792], ["Ga", 0.1667, 0.3333, 0.3792], ["Ga", 0.3333, 0.6667, 0.3792], ["Ga", 0.3333, 0.1667, 0.3792], ["Ga", 0.5, 0.5, 0.3792], ["Ga", 0.6667, 0.8333, 0.3792], ["Ga", 0.5, 0.0, 0.3792], ["Ga", 0.6667, 0.3333, 0.3792], ["Ga", 0.8333, 0.6667, 0.3792], ["Ga", 0.8333, 0.1667, 0.3792], ["N", 0.1667, 0.6667, 0.3655], ["N", 0.3333, 1.0, 0.3655], ["N", 0.1667, 0.1667, 0.3655], ["N", 0.3333, 0.5, 0.3655], ["N", 0.5, 0.8333, 0.3655], ["N", 0.5, 0.3333, 0.3655], ["N", 0.6667, 0.6667, 0.3655], ["N", 0.8333, 1.0, 0.3655], ["N", 0.6667, 0.1667, 0.3655], ["N", 0.8333, 0.5, 0.3655], ["N", 0.0, 0.8333, 0.3655], ["N", 1.0, 0.3333, 0.3655], ["H", 0.3333, 1.0, 0.3436], ["H", 0.1667, 0.1667, 0.3436], ["H", 0.3333, 0.5, 0.3436], ["H", 0.5, 0.8333, 0.3436], ["H", 0.6667, 0.6667, 0.3436], ["H", 0.6667, 0.1667, 0.3436], ["H", 0.8333, 0.5, 0.3436], ["H", 0.0, 0.8333, 0.3436], ["H", 1.0, 0.3333, 0.3436], ["Ga", 0.0044, 0.5025, 0.0016], ["Ga", 0.1663, 0.8346, 0.0], ["Ga", 0.0005, 0.0043, 0.9986], ["Ga", 0.1715, 0.3372, 0.9992], ["Ga", 0.3392, 0.6698, 0.9995], ["Ga", 0.3346, 0.1674, 0.0018], ["Ga", 0.5024, 0.5004, 0.9993], ["Ga", 0.6715, 0.8348, 1.0], ["Ga", 0.5035, 0.0006, 0.0015], ["Ga", 0.6714, 0.3351, 0.0014], ["Ga", 0.837, 0.6684, 0.0007], ["Ga", 0.8342, 0.1664, 0.9997], ["N", 0.1724, 0.6703, 0.0138], ["N", 0.3342, 0.9999, 0.0133], ["N", 0.1668, 0.1687, 0.0135], ["N", 0.3373, 0.5024, 0.0137], ["N", 0.5038, 0.8329, 0.0143], ["N", 0.5035, 0.3345, 0.0139], ["N", 0.6689, 0.6661, 0.0138], ["N", 0.8349, 0.0021, 0.0138], ["N", 0.6693, 0.1672, 0.0145], ["N", 0.8379, 0.5036, 0.0147], ["N", 0.0007, 0.8382, 0.0135], ["N", 0.0031, 0.3335, 0.0133], ["Ga", 0.1681, 0.6674, 0.0557], ["Ga", 0.3333, 0.9996, 0.0557], ["Ga", 0.1658, 0.1669, 0.0555], ["Ga", 0.334, 0.5005, 0.0555], ["Ga", 0.5005, 0.8326, 0.0558], ["Ga", 0.5008, 0.3341, 0.0558], ["Ga", 0.6668, 0.6665, 0.0556], ["Ga", 0.8336, 0.0002, 0.0555], ["Ga", 0.6674, 0.1666, 0.056], ["Ga", 0.834, 0.5008, 0.0562], ["Ga", 1.0, 0.8344, 0.0555], ["Ga", 0.0005, 0.3329, 0.0555], ["N", 0.0, 0.5, 0.0695], ["N", 0.1667, 0.8333, 0.0695], ["N", 0.0, 0.0, 0.0695], ["N", 0.1667, 0.3333, 0.0695], ["N", 0.3333, 0.6667, 0.0695], ["N", 0.3333, 0.1667, 0.0695], ["N", 0.5, 0.5, 0.0695], ["N", 0.6667, 0.8333, 0.0695], ["N", 0.5, 0.0, 0.0695], ["N", 0.6667, 0.3333, 0.0695], ["N", 0.8333, 0.6667, 0.0695], ["N", 0.8333, 0.1667, 0.0695], ["Ga", 0.0, 0.5, 0.1115], ["Ga", 0.1667, 0.8333, 0.1115], ["Ga", 0.0, 0.0, 0.1115], ["Ga", 0.1667, 0.3333, 0.1115], ["Ga", 0.3333, 0.6667, 0.1115], ["Ga", 0.3333, 0.1667, 0.1115], ["Ga", 0.5, 0.5, 0.1115], ["Ga", 0.6667, 0.8333, 0.1115], ["Ga", 0.5, 0.0, 0.1115], ["Ga", 0.6667, 0.3333, 0.1115], ["Ga", 0.8333, 0.6667, 0.1115], ["Ga", 0.8333, 0.1667, 0.1115], ["N", 0.1667, 0.6667, 0.1252], ["N", 0.3333, 1.0, 0.1252], ["N", 0.1667, 0.1667, 0.1252], ["N", 0.3333, 0.5, 0.1252], ["N", 0.5, 0.8333, 0.1252], ["N", 0.5, 0.3333, 0.1252], ["N", 0.6667, 0.6667, 0.1252], ["N", 0.8333, 1.0, 0.1252], ["N", 0.6667, 0.1667, 0.1252], ["N", 0.8333, 0.5, 0.1252], ["N", 0.0, 0.8333, 0.1252], ["N", 1.0, 0.3333, 0.1252], ["Ga", 0.1667, 0.6667, 0.1672], ["Ga", 0.3333, 1.0, 0.1672], ["Ga", 0.1667, 0.1667, 0.1672], ["Ga", 0.3333, 0.5, 0.1672], ["Ga", 0.5, 0.8333, 0.1672], ["Ga", 0.5, 0.3333, 0.1672], ["Ga", 0.6667, 0.6667, 0.1672], ["Ga", 0.8333, 1.0, 0.1672], ["Ga", 0.6667, 0.1667, 0.1672], ["Ga", 0.8333, 0.5, 0.1672], ["Ga", 0.0, 0.8333, 0.1672], ["Ga", 1.0, 0.3333, 0.1672], ["N", 0.0, 0.5, 0.181], ["N", 0.1667, 0.8333, 0.181], ["N", 0.0, 0.0, 0.181], ["N", 0.1667, 0.3333, 0.181], ["N", 0.3333, 0.6667, 0.181], ["N", 0.3333, 0.1667, 0.181], ["N", 0.5, 0.5, 0.181], ["N", 0.6667, 0.8333, 0.181], ["N", 0.5, 0.0, 0.181], ["N", 0.6667, 0.3333, 0.181], ["N", 0.8333, 0.6667, 0.181], ["N", 0.8333, 0.1667, 0.181], ["Ga", 0.0, 0.5, 0.223], ["Ga", 0.1667, 0.8333, 0.223], ["Ga", 0.0, 0.0, 0.223], ["Ga", 0.1667, 0.3333, 0.223], ["Ga", 0.3333, 0.6667, 0.223], ["Ga", 0.3333, 0.1667, 0.223], ["Ga", 0.5, 0.5, 0.223], ["Ga", 0.6667, 0.8333, 0.223], ["Ga", 0.5, 0.0, 0.223], ["Ga", 0.6667, 0.3333, 0.223], ["Ga", 0.8333, 0.6667, 0.223], ["Ga", 0.8333, 0.1667, 0.223], ["N", 0.1667, 0.6667, 0.2367], ["N", 0.3333, 1.0, 0.2367], ["N", 0.1667, 0.1667, 0.2367], ["N", 0.3333, 0.5, 0.2367], ["N", 0.5, 0.8333, 0.2367], ["N", 0.5, 0.3333, 0.2367], ["N", 0.6667, 0.6667, 0.2367], ["N", 0.8333, 1.0, 0.2367], ["N", 0.6667, 0.1667, 0.2367], ["N", 0.8333, 0.5, 0.2367], ["N", 0.0, 0.8333, 0.2367], ["N", 1.0, 0.3333, 0.2367], ["H", 0.3333, 1.0, 0.2586], ["H", 0.1667, 0.1667, 0.2586], ["H", 0.3333, 0.5, 0.2586], ["H", 0.5, 0.8333, 0.2586], ["H", 0.6667, 0.6667, 0.2586], ["H", 0.6667, 0.1667, 0.2586], ["H", 0.8333, 0.5, 0.2586], ["H", 0.0, 0.8333, 0.2586], ["H", 1.0, 0.3333, 0.2586], ["N", 0.5248, 0.6359, 0.7468], ["Zn", 0.4649, 0.8183, 0.6586], ["N", 0.5002, 0.0537, 0.8054], ["O", 0.8478, 0.5027, 0.9161], ["O", 0.9407, 0.4954, 0.7543], ["O", 0.1139, 0.7659, 0.7725], ["N", 0.4618, 0.4375, 0.8584], ["O", 0.4907, 0.3459, 0.7405], ["O", 0.7119, 0.9406, 0.7427], ["O", 0.8593, 0.1637, 0.6399], ["O", 0.9723, 0.999, 0.6399], ["O", 0.1329, 0.0141, 0.8048], ["O", 0.739, 0.0713, 0.6878], ["Ta", 0.5346, 0.8656, 0.937], ["O", 0.2284, 0.0541, 0.8631], ["Zn", 0.8121, 0.7125, 0.876], ["O", 0.5306, 0.2325, 0.8626], ["Zn", 0.8569, 0.3179, 0.6587], ["Ta", 0.0844, 0.0434, 0.8395], ["O", 0.2076, 0.3538, 0.6442], ["O", 0.8458, 0.8264, 0.9134], ["O", 0.6533, 0.7199, 0.8533], ["O", 0.2243, 0.235, 0.9044], ["O", 0.8084, 0.6582, 0.6414], ["Ta", 0.3789, 0.3561, 0.6693], ["Ta", 0.4883, 0.4683, 0.769], ["Ta", 0.7235, 0.503, 0.6663], ["O", 0.3267, 0.1858, 0.9626], ["O", 0.4962, 0.4729, 0.6393], ["N", 0.2871, 0.4862, 0.902], ["O", 0.2218, 0.5718, 0.7502], ["Ta", 0.8349, 0.3205, 0.9381], ["Ta", 0.2892, 0.7681, 0.8757], ["O", 0.1877, 0.2506, 0.8478], ["O", 0.849, 0.8745, 0.7946], ["Ta", 0.3087, 0.1702, 0.7421], ["O", 0.5157, 0.8036, 0.6968], ["N", 0.0141, 0.3834, 0.8586], ["Zn", 0.6305, 0.1412, 0.7764], ["O", 0.3439, 0.1782, 0.6435], ["Ta", 0.0119, 0.6537, 0.9388], ["O", 0.0961, 0.3935, 0.7981], ["Ta", 0.3848, 0.6806, 0.7268], ["O", 0.4069, 0.847, 0.9087], ["Ta", 0.3339, 0.0346, 0.6725], ["O", 0.9157, 0.8782, 0.8507], ["O", 0.9867, 0.025, 0.9594], ["Zn", 0.8095, 0.5038, 0.7789], ["Ta", 0.0887, 0.3088, 0.887], ["O", 0.6967, 0.9944, 0.917], ["Ta", 0.1966, 0.5274, 0.9334], ["O", 0.8312, 0.6607, 0.9595], ["Ta", 0.714, 0.796, 0.7616], ["O", 0.7578, 0.2539, 0.8371], ["O", 0.6598, 0.567, 0.9039], ["Ta", 0.1783, 0.4963, 0.6679], ["O", 0.4539, 0.0193, 0.6978], ["O", 0.6606, 0.9771, 0.8455], ["O", 0.1255, 0.81, 0.9615], ["N", 0.6812, 0.8281, 0.959], ["Ta", 0.4676, 0.5978, 0.8783], ["O", 0.2795, 0.7192, 0.801], ["O", 0.8543, 0.537, 0.6934], ["O", 0.0059, 0.3786, 0.6888], ["Zn", 0.2332, 0.3432, 0.8087], ["Ta", 0.3513, 0.3257, 0.9386], ["O", 0.5526, 0.4365, 0.688], ["Ta", 0.3629, 0.2501, 0.8746], ["O", 0.3237, 0.6476, 0.6413], ["O", 0.5148, 0.9815, 0.9628], ["O", 0.3921, 0.9424, 0.859], ["O", 0.3611, 0.0552, 0.7565], ["O", 0.1136, 0.0301, 0.7382], ["Ta", 0.9229, 0.2681, 0.8167], ["N", 0.4786, 0.3108, 0.9104], ["O", 0.4342, 0.8491, 0.745], ["Zn", 0.3426, 0.9034, 0.7817], ["O", 0.4168, 0.9601, 0.642], ["Ta", 0.1111, 0.596, 0.7798], ["N", 0.7077, 0.349, 0.645], ["O", 0.6077, 0.8031, 0.8001], ["N", 0.7777, 0.5199, 0.8596], ["O", 0.0412, 0.492, 0.64], ["Zn", 0.0062, 0.899, 0.7083], ["Ta", 0.6069, 0.0044, 0.7174], ["Zn", 0.9473, 0.4647, 0.7161], ["O", 0.1579, 0.905, 0.6816], ["O", 0.3111, 0.4521, 0.6918], ["N", 0.1508, 0.6617, 0.9126], ["O", 0.3234, 0.1848, 0.6967], ["Ta", 0.9546, 0.5208, 0.8496], ["O", 0.1055, 0.7015, 0.8576], ["Ta", 0.569, 0.0901, 0.8418], ["O", 0.9302, 0.0993, 0.8288], ["Zn", 0.4167, 0.6807, 0.8148], ["O", 0.8568, 0.9041, 0.691], ["N", 0.5117, 0.4978, 0.9578], ["Zn", 0.6278, 0.5071, 0.8313], ["Zn", 0.0316, 0.8893, 0.771], ["O", 0.842, 0.1744, 0.9593], ["O", 0.7132, 0.2516, 0.9052], ["O", 0.8573, 0.7796, 0.7446], ["Ta", 0.7506, 0.887, 0.8292], ["O", 0.6558, 0.8561, 0.6407], ["N", 0.9493, 0.5069, 0.8098], ["Ta", 0.8658, 0.9932, 0.9284], ["O", 0.6558, 0.1645, 0.7373], ["O", 0.2938, 0.2803, 0.7735], ["Ta", 0.8206, 0.9861, 0.6611], ["O", 0.3487, 0.6747, 0.9588], ["O", 0.4039, 0.5097, 0.8018], ["Ta", 0.6687, 0.392, 0.8927], ["O", 0.5467, 0.7063, 0.9132], ["N", 0.0116, 0.508, 0.9605], ["O", 0.2135, 0.3746, 0.9595], ["N", 0.3744, 0.6748, 0.857], ["N", 0.0189, 0.3576, 0.9187], ["O", 0.9618, 0.1092, 0.8962], ["N", 0.656, 0.5185, 0.7903], ["Ta", 0.6699, 0.6588, 0.9405], ["O", 0.8182, 0.1937, 0.7851], ["O", 0.7103, 0.3332, 0.9634], ["O", 0.2431, 0.6413, 0.6956]]}, "structure_after_r2scan": {"lattice_angstrom": [[9.567, 5.524, 0.0], [-9.567, 5.524, 0.0], [0.0, 0.0, 46.593]], "sites_fractional": [["Ga", 0.0011, 0.4978, 0.6022], ["Ga", 0.1656, 0.8329, 0.5956], ["Ga", 0.9967, 0.0009, 0.6019], ["Ga", 0.1671, 0.3326, 0.6042], ["Ga", 0.3298, 0.6604, 0.602], ["Ga", 0.3344, 0.1707, 0.6029], ["Ga", 0.4983, 0.4969, 0.6012], ["Ga", 0.6623, 0.8323, 0.6008], ["Ga", 0.4888, 0.9959, 0.604], ["Ga", 0.6699, 0.332, 0.6052], ["Ga", 0.8285, 0.6635, 0.6026], ["Ga", 0.8341, 0.1636, 0.6011], ["N", 0.1665, 0.6667, 0.5879], ["N", 0.3297, 0.0032, 0.5878], ["N", 0.1664, 0.1668, 0.5893], ["N", 0.3314, 0.4967, 0.5879], ["N", 0.4934, 0.8322, 0.589], ["N", 0.5034, 0.3307, 0.5886], ["N", 0.6636, 0.6662, 0.5881], ["N", 0.8295, 0.9961, 0.5868], ["N", 0.6613, 0.1606, 0.5901], ["N", 0.8352, 0.4996, 0.5888], ["N", 0.997, 0.8318, 0.5889], ["N", 0.0018, 0.3316, 0.5881], ["Ga", 0.1665, 0.6649, 0.5457], ["Ga", 0.3349, 0.0025, 0.5458], ["Ga", 0.1671, 0.1677, 0.5471], ["Ga", 0.3328, 0.4989, 0.5465], ["Ga", 0.4991, 0.8336, 0.5469], ["Ga", 0.5013, 0.333, 0.5469], ["Ga", 0.666, 0.6665, 0.5465], ["Ga", 0.8326, 0.9998, 0.5459], ["Ga", 0.6657, 0.1663, 0.5476], ["Ga", 0.8332, 0.4993, 0.5471], ["Ga", 0.9977, 0.833, 0.5461], ["Ga", 0.001, 0.333, 0.5466], ["N", 0.0, 0.5, 0.5327], ["N", 0.1667, 0.8333, 0.5327], ["N", 0.0, 0.0, 0.5327], ["N", 0.1667, 0.3333, 0.5327], ["N", 0.3333, 0.6667, 0.5327], ["N", 0.3333, 0.1667, 0.5327], ["N", 0.5, 0.5, 0.5327], ["N", 0.6667, 0.8333, 0.5327], ["N", 0.5, 0.0, 0.5327], ["N", 0.6667, 0.3333, 0.5327], ["N", 0.8333, 0.6667, 0.5327], ["N", 0.8333, 0.1667, 0.5327], ["Ga", 0.0, 0.5, 0.4907], ["Ga", 0.1667, 0.8333, 0.4907], ["Ga", 0.0, 0.0, 0.4907], ["Ga", 0.1667, 0.3333, 0.4907], ["Ga", 0.3333, 0.6667, 0.4907], ["Ga", 0.3333, 0.1667, 0.4907], ["Ga", 0.5, 0.5, 0.4907], ["Ga", 0.6667, 0.8333, 0.4907], ["Ga", 0.5, 0.0, 0.4907], ["Ga", 0.6667, 0.3333, 0.4907], ["Ga", 0.8333, 0.6667, 0.4907], ["Ga", 0.8333, 0.1667, 0.4907], ["N", 0.1667, 0.6667, 0.477], ["N", 0.3333, 1.0, 0.477], ["N", 0.1667, 0.1667, 0.477], ["N", 0.3333, 0.5, 0.477], ["N", 0.5, 0.8333, 0.477], ["N", 0.5, 0.3333, 0.477], ["N", 0.6667, 0.6667, 0.477], ["N", 0.8333, 1.0, 0.477], ["N", 0.6667, 0.1667, 0.477], ["N", 0.8333, 0.5, 0.477], ["N", 0.0, 0.8333, 0.477], ["N", 1.0, 0.3333, 0.477], ["Ga", 0.1667, 0.6667, 0.435], ["Ga", 0.3333, 1.0, 0.435], ["Ga", 0.1667, 0.1667, 0.435], ["Ga", 0.3333, 0.5, 0.435], ["Ga", 0.5, 0.8333, 0.435], ["Ga", 0.5, 0.3333, 0.435], ["Ga", 0.6667, 0.6667, 0.435], ["Ga", 0.8333, 1.0, 0.435], ["Ga", 0.6667, 0.1667, 0.435], ["Ga", 0.8333, 0.5, 0.435], ["Ga", 0.0, 0.8333, 0.435], ["Ga", 1.0, 0.3333, 0.435], ["N", 0.0, 0.5, 0.4212], ["N", 0.1667, 0.8333, 0.4212], ["N", 0.0, 0.0, 0.4212], ["N", 0.1667, 0.3333, 0.4212], ["N", 0.3333, 0.6667, 0.4212], ["N", 0.3333, 0.1667, 0.4212], ["N", 0.5, 0.5, 0.4212], ["N", 0.6667, 0.8333, 0.4212], ["N", 0.5, 0.0, 0.4212], ["N", 0.6667, 0.3333, 0.4212], ["N", 0.8333, 0.6667, 0.4212], ["N", 0.8333, 0.1667, 0.4212], ["Ga", 0.0, 0.5, 0.3792], ["Ga", 0.1667, 0.8333, 0.3792], ["Ga", 0.0, 0.0, 0.3792], ["Ga", 0.1667, 0.3333, 0.3792], ["Ga", 0.3333, 0.6667, 0.3792], ["Ga", 0.3333, 0.1667, 0.3792], ["Ga", 0.5, 0.5, 0.3792], ["Ga", 0.6667, 0.8333, 0.3792], ["Ga", 0.5, 0.0, 0.3792], ["Ga", 0.6667, 0.3333, 0.3792], ["Ga", 0.8333, 0.6667, 0.3792], ["Ga", 0.8333, 0.1667, 0.3792], ["N", 0.1667, 0.6667, 0.3655], ["N", 0.3333, 1.0, 0.3655], ["N", 0.1667, 0.1667, 0.3655], ["N", 0.3333, 0.5, 0.3655], ["N", 0.5, 0.8333, 0.3655], ["N", 0.5, 0.3333, 0.3655], ["N", 0.6667, 0.6667, 0.3655], ["N", 0.8333, 1.0, 0.3655], ["N", 0.6667, 0.1667, 0.3655], ["N", 0.8333, 0.5, 0.3655], ["N", 0.0, 0.8333, 0.3655], ["N", 1.0, 0.3333, 0.3655], ["H", 0.3333, 1.0, 0.3436], ["H", 0.1667, 0.1667, 0.3436], ["H", 0.3333, 0.5, 0.3436], ["H", 0.5, 0.8333, 0.3436], ["H", 0.6667, 0.6667, 0.3436], ["H", 0.6667, 0.1667, 0.3436], ["H", 0.8333, 0.5, 0.3436], ["H", 0.0, 0.8333, 0.3436], ["H", 1.0, 0.3333, 0.3436], ["Ga", 0.0043, 0.5034, 0.0013], ["Ga", 0.1654, 0.8348, 0.9999], ["Ga", 0.0002, 0.005, 0.9984], ["Ga", 0.1717, 0.3381, 0.9991], ["Ga", 0.3388, 0.6701, 0.9993], ["Ga", 0.3347, 0.1682, 0.0016], ["Ga", 0.5022, 0.5004, 0.9994], ["Ga", 0.6712, 0.835, 0.9997], ["Ga", 0.5033, 0.0007, 0.0012], ["Ga", 0.6719, 0.3356, 0.0012], ["Ga", 0.8364, 0.6688, 0.0007], ["Ga", 0.8341, 0.1668, 0.9995], ["N", 0.1724, 0.671, 0.0137], ["N", 0.3341, 0.0003, 0.0132], ["N", 0.1669, 0.1695, 0.0134], ["N", 0.3373, 0.5031, 0.0137], ["N", 0.5037, 0.8332, 0.0142], ["N", 0.5039, 0.3346, 0.0139], ["N", 0.6687, 0.6665, 0.0138], ["N", 0.8347, 0.0025, 0.0138], ["N", 0.6692, 0.1673, 0.0144], ["N", 0.8382, 0.5044, 0.0146], ["N", 0.0002, 0.8388, 0.0135], ["N", 0.0031, 0.3343, 0.0131], ["Ga", 0.168, 0.6675, 0.0555], ["Ga", 0.3333, 0.9996, 0.0556], ["Ga", 0.1657, 0.167, 0.0554], ["Ga", 0.3339, 0.5006, 0.0554], ["Ga", 0.5005, 0.8326, 0.0557], ["Ga", 0.5009, 0.3341, 0.0557], ["Ga", 0.6667, 0.6666, 0.0556], ["Ga", 0.8334, 0.0002, 0.0554], ["Ga", 0.6674, 0.1666, 0.0559], ["Ga", 0.834, 0.501, 0.0561], ["Ga", 0.9997, 0.8345, 0.0554], ["Ga", 0.0005, 0.333, 0.0553], ["N", 0.0, 0.5, 0.0695], ["N", 0.1667, 0.8333, 0.0695], ["N", 0.0, 0.0, 0.0695], ["N", 0.1667, 0.3333, 0.0695], ["N", 0.3333, 0.6667, 0.0695], ["N", 0.3333, 0.1667, 0.0695], ["N", 0.5, 0.5, 0.0695], ["N", 0.6667, 0.8333, 0.0695], ["N", 0.5, 0.0, 0.0695], ["N", 0.6667, 0.3333, 0.0695], ["N", 0.8333, 0.6667, 0.0695], ["N", 0.8333, 0.1667, 0.0695], ["Ga", 0.0, 0.5, 0.1115], ["Ga", 0.1667, 0.8333, 0.1115], ["Ga", 0.0, 0.0, 0.1115], ["Ga", 0.1667, 0.3333, 0.1115], ["Ga", 0.3333, 0.6667, 0.1115], ["Ga", 0.3333, 0.1667, 0.1115], ["Ga", 0.5, 0.5, 0.1115], ["Ga", 0.6667, 0.8333, 0.1115], ["Ga", 0.5, 0.0, 0.1115], ["Ga", 0.6667, 0.3333, 0.1115], ["Ga", 0.8333, 0.6667, 0.1115], ["Ga", 0.8333, 0.1667, 0.1115], ["N", 0.1667, 0.6667, 0.1252], ["N", 0.3333, 1.0, 0.1252], ["N", 0.1667, 0.1667, 0.1252], ["N", 0.3333, 0.5, 0.1252], ["N", 0.5, 0.8333, 0.1252], ["N", 0.5, 0.3333, 0.1252], ["N", 0.6667, 0.6667, 0.1252], ["N", 0.8333, 1.0, 0.1252], ["N", 0.6667, 0.1667, 0.1252], ["N", 0.8333, 0.5, 0.1252], ["N", 0.0, 0.8333, 0.1252], ["N", 1.0, 0.3333, 0.1252], ["Ga", 0.1667, 0.6667, 0.1672], ["Ga", 0.3333, 1.0, 0.1672], ["Ga", 0.1667, 0.1667, 0.1672], ["Ga", 0.3333, 0.5, 0.1672], ["Ga", 0.5, 0.8333, 0.1672], ["Ga", 0.5, 0.3333, 0.1672], ["Ga", 0.6667, 0.6667, 0.1672], ["Ga", 0.8333, 1.0, 0.1672], ["Ga", 0.6667, 0.1667, 0.1672], ["Ga", 0.8333, 0.5, 0.1672], ["Ga", 0.0, 0.8333, 0.1672], ["Ga", 1.0, 0.3333, 0.1672], ["N", 0.0, 0.5, 0.181], ["N", 0.1667, 0.8333, 0.181], ["N", 0.0, 0.0, 0.181], ["N", 0.1667, 0.3333, 0.181], ["N", 0.3333, 0.6667, 0.181], ["N", 0.3333, 0.1667, 0.181], ["N", 0.5, 0.5, 0.181], ["N", 0.6667, 0.8333, 0.181], ["N", 0.5, 0.0, 0.181], ["N", 0.6667, 0.3333, 0.181], ["N", 0.8333, 0.6667, 0.181], ["N", 0.8333, 0.1667, 0.181], ["Ga", 0.0, 0.5, 0.223], ["Ga", 0.1667, 0.8333, 0.223], ["Ga", 0.0, 0.0, 0.223], ["Ga", 0.1667, 0.3333, 0.223], ["Ga", 0.3333, 0.6667, 0.223], ["Ga", 0.3333, 0.1667, 0.223], ["Ga", 0.5, 0.5, 0.223], ["Ga", 0.6667, 0.8333, 0.223], ["Ga", 0.5, 0.0, 0.223], ["Ga", 0.6667, 0.3333, 0.223], ["Ga", 0.8333, 0.6667, 0.223], ["Ga", 0.8333, 0.1667, 0.223], ["N", 0.1667, 0.6667, 0.2367], ["N", 0.3333, 1.0, 0.2367], ["N", 0.1667, 0.1667, 0.2367], ["N", 0.3333, 0.5, 0.2367], ["N", 0.5, 0.8333, 0.2367], ["N", 0.5, 0.3333, 0.2367], ["N", 0.6667, 0.6667, 0.2367], ["N", 0.8333, 1.0, 0.2367], ["N", 0.6667, 0.1667, 0.2367], ["N", 0.8333, 0.5, 0.2367], ["N", 0.0, 0.8333, 0.2367], ["N", 1.0, 0.3333, 0.2367], ["H", 0.3333, 1.0, 0.2586], ["H", 0.1667, 0.1667, 0.2586], ["H", 0.3333, 0.5, 0.2586], ["H", 0.5, 0.8333, 0.2586], ["H", 0.6667, 0.6667, 0.2586], ["H", 0.6667, 0.1667, 0.2586], ["H", 0.8333, 0.5, 0.2586], ["H", 0.0, 0.8333, 0.2586], ["H", 1.0, 0.3333, 0.2586], ["N", 0.5215, 0.6342, 0.7462], ["Zn", 0.4583, 0.8159, 0.6589], ["N", 0.4996, 0.0588, 0.8056], ["O", 0.8463, 0.5031, 0.9157], ["O", 0.9392, 0.4972, 0.7539], ["O", 0.1054, 0.7625, 0.7734], ["N", 0.4561, 0.4361, 0.8578], ["O", 0.481, 0.3428, 0.7401], ["O", 0.7091, 0.9378, 0.7421], ["O", 0.8587, 0.1609, 0.6398], ["O", 0.9651, 0.9916, 0.6399], ["O", 0.1316, 0.0137, 0.8052], ["O", 0.7298, 0.0673, 0.687], ["Ta", 0.5325, 0.8651, 0.9365], ["O", 0.2249, 0.0541, 0.8632], ["Zn", 0.8096, 0.7108, 0.8755], ["O", 0.5275, 0.2326, 0.8633], ["Zn", 0.8443, 0.3051, 0.6604], ["Ta", 0.0803, 0.0426, 0.8395], ["O", 0.2046, 0.3504, 0.6439], ["O", 0.8431, 0.8269, 0.9133], ["O", 0.6492, 0.7177, 0.8528], ["O", 0.2225, 0.2347, 0.9047], ["O", 0.8033, 0.6547, 0.6412], ["Ta", 0.3745, 0.3508, 0.6697], ["Ta", 0.4831, 0.4664, 0.7688], ["Ta", 0.7181, 0.4998, 0.6661], ["O", 0.3259, 0.1865, 0.9625], ["O", 0.4956, 0.4696, 0.6397], ["N", 0.2822, 0.4859, 0.9016], ["O", 0.2182, 0.5712, 0.7501], ["Ta", 0.8341, 0.3203, 0.9379], ["Ta", 0.2861, 0.767, 0.8752], ["O", 0.1831, 0.2498, 0.8481], ["O", 0.8462, 0.869, 0.7939], ["Ta", 0.3004, 0.166, 0.743], ["O", 0.5102, 0.7991, 0.6966], ["N", 0.0114, 0.3805, 0.8584], ["Zn", 0.6238, 0.1476, 0.7754], ["O", 0.3378, 0.1731, 0.6434], ["Ta", 0.008, 0.6542, 0.9389], ["O", 0.0928, 0.3938, 0.7979], ["Ta", 0.3811, 0.6785, 0.727], ["O", 0.4041, 0.8447, 0.9083], ["Ta", 0.3243, 0.0282, 0.673], ["O", 0.9117, 0.8772, 0.8506], ["O", 0.9847, 0.025, 0.9594], ["Zn", 0.8095, 0.5095, 0.7786], ["Ta", 0.0866, 0.308, 0.887], ["O", 0.6947, 0.9937, 0.9165], ["Ta", 0.1943, 0.5297, 0.9328], ["O", 0.8269, 0.6594, 0.9598], ["Ta", 0.7099, 0.7921, 0.7611], ["O", 0.756, 0.2535, 0.8378], ["O", 0.6585, 0.5692, 0.9034], ["Ta", 0.1726, 0.4919, 0.6678], ["O", 0.4442, 0.0104, 0.6978], ["O", 0.6564, 0.9749, 0.8442], ["O", 0.1213, 0.8099, 0.9616], ["N", 0.6792, 0.8273, 0.9588], ["Ta", 0.4654, 0.5974, 0.8778], ["O", 0.2762, 0.7193, 0.8006], ["O", 0.8494, 0.5346, 0.6931], ["O", 0.9994, 0.3733, 0.6886], ["Zn", 0.2292, 0.343, 0.8093], ["Ta", 0.3478, 0.326, 0.9388], ["O", 0.5476, 0.4307, 0.6883], ["Ta", 0.359, 0.2493, 0.8745], ["O", 0.3203, 0.6439, 0.6413], ["O", 0.5124, 0.9795, 0.9627], ["O", 0.3887, 0.9407, 0.8586], ["O", 0.3557, 0.0527, 0.7572], ["O", 0.1072, 0.0269, 0.7385], ["Ta", 0.9187, 0.2674, 0.8162], ["N", 0.4754, 0.3143, 0.9101], ["O", 0.4325, 0.848, 0.7448], ["Zn", 0.3379, 0.9055, 0.7836], ["O", 0.4091, 0.9548, 0.6416], ["Ta", 0.107, 0.5943, 0.7801], ["N", 0.703, 0.3448, 0.6452], ["O", 0.6059, 0.8021, 0.7991], ["N", 0.7716, 0.5167, 0.8591], ["O", 0.0385, 0.4909, 0.64], ["Zn", 0.9942, 0.8875, 0.7099], ["Ta", 0.6004, 0.9998, 0.7177], ["Zn", 0.9476, 0.4668, 0.7157], ["O", 0.149, 0.8983, 0.6821], ["O", 0.3042, 0.4451, 0.6917], ["N", 0.1474, 0.6621, 0.9127], ["O", 0.3167, 0.1794, 0.6966], ["Ta", 0.949, 0.5163, 0.8497], ["O", 0.1014, 0.6964, 0.8574], ["Ta", 0.5676, 0.0909, 0.842], ["O", 0.9255, 0.0961, 0.8275], ["Zn", 0.4149, 0.6817, 0.8144], ["O", 0.8505, 0.8994, 0.691], ["N", 0.5101, 0.4972, 0.958], ["Zn", 0.6238, 0.5065, 0.8309], ["Zn", 0.0252, 0.8866, 0.7723], ["O", 0.8389, 0.1738, 0.9593], ["O", 0.7109, 0.2525, 0.9055], ["O", 0.8535, 0.7754, 0.7437], ["Ta", 0.7478, 0.8851, 0.8285], ["O", 0.6509, 0.8529, 0.6406], ["N", 0.9445, 0.5043, 0.8099], ["Ta", 0.8637, 0.9928, 0.9283], ["O", 0.6497, 0.163, 0.736], ["O", 0.2889, 0.277, 0.7742], ["Ta", 0.8148, 0.9818, 0.6613], ["O", 0.3463, 0.6741, 0.9587], ["O", 0.3977, 0.5094, 0.8008], ["Ta", 0.6652, 0.3916, 0.8927], ["O", 0.5423, 0.7033, 0.9135], ["N", 0.0099, 0.5088, 0.9603], ["O", 0.2116, 0.3747, 0.9594], ["N", 0.375, 0.6765, 0.8564], ["N", 0.0175, 0.3583, 0.9189], ["O", 0.961, 0.1077, 0.8959], ["N", 0.6538, 0.5232, 0.7895], ["Ta", 0.6663, 0.6566, 0.9402], ["O", 0.8129, 0.2018, 0.7846], ["O", 0.711, 0.3358, 0.9633], ["O", 0.2368, 0.6351, 0.6954]]}, "definitions": "The barrier for holes is the channel's valence edge less the insulator's, and that for electrons is the insulator's conduction edge less the channel's. By our own rule, the glass's valence edge passes over one filled level for every 20 anions, which in oxides usually puts it 0.2 to 0.7 eV under the highest, and with nitrogen can put it further. Its conduction edge passes over up to as many empty levels that are spread over fewer than ten atoms.", "run_times": ["r²SCAN and HSE06 on the channel's crystal (4 atoms): 11 s on 16 vCPUs (Intel Xeon).", "melt, quench and vibrations of the glass with PET-MAD, 6 runs (106 atoms): 2,419 to 3,362 s each on 4 vCPUs (AMD EPYC).", "r²SCAN relaxation of the glass in the DFT code, 6 runs (106 atoms): 447 to 1,446 s each on 16 vCPUs (Intel Xeon).", "levels of the glass in the DFT code, once with HSE06 and twice with dielectric-dependent PBE0, 6 runs (106 atoms): 379 to 686 s each on 16 vCPUs (Intel Xeon).", "melt and quench of the insulator on the channel with PET-MAD, 10 runs (291 atoms): 920 to 1,784 s each on 16 vCPUs (AMD EPYC, Intel Xeon).", "r²SCAN relaxation of the stack in the DFT code, 10 runs (381 atoms): 364 to 1,590 s each on 16 vCPUs (Intel Xeon)."]}